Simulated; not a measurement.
{"formula": "Sc3Ir7P4", "space_group": "C2/m", "property": "electric field gradients and quadrupole couplings", "method": {"name": "r²SCAN", "program": "dft", "known_error": "These runs use's own PAW data, which differ from the ground state's."}, "notes": ["The gradients are for atoms at rest. Vzz is the tensor's principal value of largest size. A coupling is the size of eQVzz/h, for the isotope's tabulated quadrupole moment Q (Stone, IAEA, INDC(NDS)-0833, 2021). A site's number counts its element's sites in the structure's order.", "Spin–orbit coupling is left out, which can move the gradients at and beside Ir. In our tests it moved some heavy elements' by next to nothing, and Bi's in Bi₂Se₃ by over half."], "caution": "Some of these results are doubtful; see the notes after them.", "values": {"sites": {"Sc1": {"Vzz_1e21_V_per_m2": -3.32, "asymmetry": 0.04, "isotope": "45Sc", "quadrupole_coupling_size_MHz": 17.7, "highest_NQR_line_MHz": 3.79}, "Sc2": {"Vzz_1e21_V_per_m2": -1.27, "asymmetry": 0.19, "isotope": "45Sc", "quadrupole_coupling_size_MHz": 6.73, "highest_NQR_line_MHz": 1.44}, "Ir1": {"Vzz_1e21_V_per_m2": 7.17, "asymmetry": 0.6, "Vzz_axis": "at 83° to its shortest bond (to P)", "isotope": "191Ir", "quadrupole_coupling_size_MHz": 141, "highest_NQR_line_MHz": 74.9}, "Ir2": {"Vzz_1e21_V_per_m2": 9.24, "asymmetry": 0.26, "Vzz_axis": "towards a neighbouring P", "isotope": "191Ir", "quadrupole_coupling_size_MHz": 182, "highest_NQR_line_MHz": 92.1}, "Ir3": {"Vzz_1e21_V_per_m2": -8.45, "asymmetry": 0.93, "Vzz_axis": "along c (towards a neighbouring P)", "isotope": "191Ir", "quadrupole_coupling_size_MHz": 167, "highest_NQR_line_MHz": 94.7}, "Ir4": {"Vzz_1e21_V_per_m2": -9.7, "asymmetry": 0.52, "Vzz_axis": "at 66° to its shortest bond (to P)", "isotope": "191Ir", "quadrupole_coupling_size_MHz": 191, "highest_NQR_line_MHz": 99.9}, "P1": {"Vzz_1e21_V_per_m2": -1.46, "asymmetry": 0.26}, "P2": {"Vzz_1e21_V_per_m2": -3.79, "asymmetry": 0.59}}}, "structure": {"cell": {"a": 14.479, "b": 3.869, "c": 8.917, "beta": 123.62}, "sites": [["Sc", "2a", 0, 0, 0], ["Sc", "4i", 0.3286, 0, 0.333], ["Ir", "2c", 0, 0, 0.5], ["Ir", "4i", 0.1659, 0, 0.4216], ["Ir", "4i", 0.2993, 0, 0.9454], ["Ir", "4i", 0.4936, 0, 0.7243], ["P", "4i", 0.1111, 0, 0.8293], ["P", "4i", 0.3317, 0, 0.7267]], "relaxed_in": "r²SCAN", "starting_structure": "a guess, made by putting other elements into another crystal's structure, and relaxing or resizing it with learned potentials"}, "ground_state": {"method": "r²SCAN", "program": "dft", "energy_above_hull_meV_per_atom": 0, "magnetic_order": "none"}, "notes_on_the_results": {"notes": ["By Löwdin's projections in the DFT code, Ir2's d orbitals hold 8.07 electrons, and dxy + dx²−y² − (dxz + dyz)/2 − dz² is +0.06, with z along the axis of Vzz; Ir3's d orbitals hold 8.14 electrons, and dxy + dx²−y² − (dxz + dyz)/2 − dz² is +0.03, with z along the axis of Vzz; Ir4's d orbitals hold 8.05 electrons, and dxy + dx²−y² − (dxz + dyz)/2 − dz² is −0.14, with z along the axis of Vzz. These counts move charge from anions to cations, so they compare only between sites with like neighbours, and to about 0.03 electron. A positive imbalance makes Vzz more positive, but uneven p orbitals, which aren't counted, often outweigh it.", "The gradient at Ir1, Ir2, Ir3 and Ir4 is less sure than the known error says.", "At Sc1, Sc2, P1 and P2, a coarser mesh of k-points may change the gradient by up to a quarter, or by 0.04 × 10²¹ V/m² where it is small.", "Where the asymmetry is near 1, Vzz's sign and axis say little."]}, "run_times": {"this_property": ["r²SCAN single point with electric field gradients (14 atoms, 960 k-points): 78 s on 16 vCPUs (Intel Xeon).", "r²SCAN single point with electric field gradients on a coarser k-mesh as a check (14 atoms, 432 k-points): 47 s on 4 vCPUs (Intel Xeon).", "r²SCAN single point (14 atoms, 432 k-points): 22 s on 16 vCPUs (AMD EPYC).", "Together these used 30 vCPU-minutes."]}}